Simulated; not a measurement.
{"step": "CFO* → CF* + O*", "face": "Rh(111)", "about": "Part of a network of reactions for the thermal atomic layer deposition of Rh on itself. The slab was cut from the crystal at rev-vdW-DF2's lattice (a = 3.811 Å), and is 6.6 Å thick, with its lowest 50% of atoms held. In rev-vdW-DF2's tests of this slab with Cl, CO and an adatom, a finer k-mesh than the energies' moved an energy of adsorption by up to 0.01 eV (0.6%), a wider cell (where the site was the same) by 0.04 eV (2.1%), and more held layers by 0.06 eV (3.0%), where the percentages are of those energies' mean size. The clean slab has no moment in rev-vdW-DF2, but r²SCAN+rVV10 has a magnetic state that is 3 meV an atom lower, which isn't used.", "method": "Plane-wave PAW DFT in our DFT code. rev-vdW-DF2 made the structures and vibrations, from starts that learned potentials proposed, and r²SCAN+rVV10, optB88-vdW and RPBE are single points on those structures. optB88-vdW is close kin to rev-vdW-DF2, so their agreement shows little, and RPBE has no dispersion, so it binds large fragments too weakly. A star marks what is adsorbed. Each fragment is alone in its cell on a clean face, where a film that grows is crowded and rough. Energies are electronic, with no zero-point energy unless they say so. The slab is Rh64, with its lowest 32 atoms held, in a cell of 1.01 nm² by 22.5 Å, with a dipole correction. Its k-mesh is 2×2 shifted for structures and 3×3 shifted for energies, which are extrapolated from a Gaussian smearing of 0.2 eV. Each energy had a search for lower electronic states. rev-vdW-DF2's also tested for a magnet, and the other methods have spin only where it found one. Wavenumbers are with the slab held still, so by the reduced mass the stretch of a bond to one of its atoms is too low, by up to about half where that atom is much the lighter. Reactants and products are each at their lowest found, and apart, from runs that aren't among those timed here. Atoms count as bonded within 1.22 times the sum of their covalent radii plus 0.1 Å, and hollows of different stacking aren't told apart.", "search": "The learned potential PET-MAD began 18 scans and 40 guesses with the bonds half made, and refined the lowest, which it also tried at 24 other places. Another learned potential climbed from 32 copies of the lowest tops. DFT tried 2 of the lowest paths, and a lower one may exist. Moves between sites and conformers are taken to be faster than the step. One calculator jumped between all these structures, which is the likely cause of any warning on its trajectory's energy.", "known_errors": ["Against 15 barriers of small molecules on Ru, Rh, Ir and NiAl, derived from measurements (three are those of functionals that match molecular beams, one of them RPBE), the mean absolute error was 0.41 eV (46% of the mean size) in rev-vdW-DF2, 0.50 (55%) in r²SCAN+rVV10, 0.35 (39%) in optB88-vdW and 0.16 (18%) in RPBE. On average rev-vdW-DF2 put the 7 from the gas 0.56 eV (77%) too low, the 5 splittings on the surface 0.29 eV (31%) too low and the 3 recombinations 0.28 eV (22%) too high. In rev-vdW-DF2, 29 differences between them of over 0.2 eV (0.87 on average) were 58% off, and 86% had the right sign. So rev-vdW-DF2 missed our pass mark (0.2 eV and 25%, with differences under 50% off and 85% right in sign). RPBE met it. Trends between faces are barely tested. No measured case had a halogen, a precursor or a large ligand, or was on Mo or a silicide.", "A random 162 steps were searched again on PET-MAD alone, about three times as hard and from another seed. In rev-vdW-DF2 its top was over 0.1 eV lower (about 14% of a typical barrier) in 24, and that much higher in 11. Only 10 of the lower ones were converged saddles that lead to the products, and those were at most 0.5 eV lower.", "As a test of the program alone, VASP made r²SCAN+rVV10 single points on the same structures for 1099 steps of smaller fragments without spin. Its barriers differed from our DFT code's by a mean 0.004 eV (0.6% of their mean size), and by at most 0.03."], "outcome": "The top is a saddle that was converged on DFT's forces, with a negative curvature along its mode. DFT relaxations from its two sides gave the structures before and after it. Those could stop at 0.05 eV/Å, so either may be a shelf and no true minimum.", "top_above_the_reactants_eV": {"rev-vdW-DF2": 1.51, "r²SCAN+rVV10": 1.56, "optB88-vdW": 1.57, "RPBE": 1.7, "range": "0.19 eV, 12% of their mean size (0.06 eV without RPBE)"}, "reaction_energy_eV": {"rev-vdW-DF2": -0.27, "r²SCAN+rVV10": -0.32, "optB88-vdW": -0.21, "RPBE": -0.08, "range": "0.24 eV, 109% of their mean size (0.11 eV without RPBE)", "signs": "agree"}, "rates": {"about": "By transition-state theory, at kT/h over the highest in free energy of the top and the two sides, with no tunnelling, diffusion or count of equivalent paths. Where two fragments meet, a constant is per site, and is to be multiplied by both coverages. The adsorbate's atoms vibrate harmonically on a rigid slab, with imaginary modes and those under 50 cm⁻¹ raised to that, which understates the entropy of what is loosely bound.", "°C": [200, 300, 400], "forward": {"rev-vdW-DF2_zero_point_change_to_the_top_eV": -0.07, "rev-vdW-DF2_prefactor_over_the_top_at_300_°C_per_s": "2.5e+12", "log10_rate_constant_per_s": {"rev-vdW-DF2": [-3.1, -0.3, 1.6], "r²SCAN+rVV10": [-3.6, -0.8, 1.2], "optB88-vdW": [-3.7, -0.8, 1.2], "RPBE": [-5.0, -2.0, 0.2], "range": [1.9, 1.7, 1.4], "range_without_RPBE": [0.6, 0.5, 0.4]}}, "backward": {"rev-vdW-DF2_zero_point_change_to_the_top_eV": -0.03, "rev-vdW-DF2_prefactor_over_the_top_at_300_°C_per_s": "1.3e+13", "log10_rate_constant_per_s": {"rev-vdW-DF2": [-5.7, -2.4, 0.0], "r²SCAN+rVV10": [-6.7, -3.2, -0.7], "optB88-vdW": [-5.6, -2.3, 0.0], "RPBE": [-5.6, -2.3, 0.1], "range": [1.1, 0.9, 0.8], "range_without_RPBE": [1.1, 0.9, 0.7]}}}, "in_rev-vdW-DF2": {"apart": {"CFO*": "O to 1 Rh; C to 1 Rh", "CF*": "C to 3 Rh", "O*": "O to 3 Rh"}, "along_the_path": {"before": {"eV_against_the_top_on_the_structures_mesh": -1.39, "parting_O1–C2_Å": 1.28, "bonded": "O to 1 Rh; C to 2 Rh"}, "top": {"eV_against_the_top_on_the_structures_mesh": 0.0, "parting_O1–C2_Å": 1.86, "bonded": "O to 2 Rh; C to 2 Rh"}, "after": {"eV_against_the_top_on_the_structures_mesh": -1.56, "parting_O1–C2_Å": 2.92, "bonded": "O to 3 Rh; C to 3 Rh"}}, "at_the_top": {"bonds_to_the_slab_Å": {"O1–Rh(s)": [1.99, 2.1], "C2–Rh(s)": [1.91, 1.97]}, "own_bonds_Å": {"C2–F3": 1.3}, "bader_charge_e": -0.76, "bader_charges_e": {"O1": -0.72, "C2": 0.59, "F3": -0.62}, "work_function_eV": {"clean": 5.43, "with_it": 5.53}, "d_band_centre_of_the_bonded_atoms_when_clean_eV": -1.77, "largest_move_of_a_slab_atom_Å": 0.15, "wavenumbers_cm-1": "547i 94 168 282 312 399 482 546 1206", "structure_Å": "O1 0.00 0.00 1.49; C2 -1.86 -0.09 1.48; F3 -2.12 0.09 2.75; Rh(s) -1.12 1.12 0.11; Rh(s) 0.31 -1.33 0.04; Rh(s) -2.43 -1.31 0.13"}}, "run_times": ["a search for a fragment's poses with the learned potential PET-MAD (67 atoms): 314 s on 16 vCPUs (AMD EPYC).", "a search for a step's saddles with the learned potential PET-MAD (67 atoms): 655 s on 16 vCPUs (Intel Xeon).", "rev-vdW-DF2 search for a saddle and its ends in our DFT code, with the learned potential PET-MAD choosing the steps (67 atoms): 591 s on 16 vCPUs (Intel Xeon).", "rev-vdW-DF2 relaxation of a slab in our DFT code (64 atoms): 27 s on 16 vCPUs (AMD EPYC).", "rev-vdW-DF2 single point on a slab in our DFT code, with a search for lower electronic states, 3 runs (64 to 67 atoms): 21 to 352 s each on 16 vCPUs (AMD EPYC, Intel Xeon).", "r²SCAN+rVV10 single point on a slab in our DFT code, with a search for lower electronic states, 2 runs (64 to 67 atoms): 103 to 449 s each on 16 vCPUs (AMD EPYC, Intel Xeon).", "optB88-vdW single point on a slab in our DFT code, with a search for lower electronic states, 2 runs (64 to 67 atoms): 43 to 200 s each on 16 vCPUs (AMD EPYC, Intel Xeon).", "RPBE single point on a slab in our DFT code, with a search for lower electronic states, 2 runs (64 to 67 atoms): 26 to 107 s each on 16 vCPUs (AMD EPYC, Intel Xeon).", "searches for saddles and their ends with a learned potential, and not DFT (67 atoms): 5 s on one shared H100.", "rev-vdW-DF2 force constants of an adsorbate by finite differences in our DFT code (67 atoms): 357 s on 16 vCPUs (Intel Xeon)."]}